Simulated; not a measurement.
{"formula": "KTaO3", "space_group": "Pm-3m", "property": "the optical frequencies, with the atoms that move in each", "method": {"name": "lattice dynamics at Γ, starting from the crystal as relaxed in HSEsol", "program": "our DFT code", "run_in": "HSEsol", "as_run": ["Our DFT code calculated the vibrations at Γ by perturbation theory in HSEsol, for the relaxed crystal."], "in_general": "The harmonic frequencies at the zone centre of the primitive cell are calculated in the ground state's own method and magnetic order, for a metal or an insulator. They leave out the longitudinal shift, anharmonicity and the rest of the zone, so they can't show that a crystal is stable. Against 15 or more crystals' measurements, r²SCAN's and HSE06's highest frequency was typically 2 or 3% off, more if soft. Our DFT code gives the force constants, or VASP the forces on displaced atoms, from which our own scripts take them. The scripts impose the crystal's symmetry and the acoustic sum rule, and find the modes."}, "notes": ["Our DFT code calculated the vibrations at Γ by perturbation theory in HSEsol, for the relaxed crystal."], "structure": {"cell": {"a": 3.961}, "sites": [["K", "1a", 0, 0, 0], ["Ta", "1b", 0.5, 0.5, 0.5], ["O", "3c", 0, 0.5, 0.5]], "relaxed_in": "HSEsol", "starting_structure": "a measured one from the Crystallography Open Database"}, "values": {"lowest_optical_vibration_at_Γ_in_cm⁻¹": 55, "highest_vibration_at_Γ_without_the_longitudinal_shift_in_cm⁻¹": 546}, "notes_on_the_results": {"notes": ["Optical vibrations at Γ in cm⁻¹, each with the element that has the largest share of its kinetic energy: 55 (×3, 70% O), 190 (×3, 82% K), 269 (×3, 100% O), 546 (×3, 100% O). In a polar crystal these are the transverse frequencies.", "Each element's frequency in cm⁻¹, if one of its atoms moved in every primitive cell, all in step, with the other atoms held, as a root mean square over sites and directions: K 172, Ta 54 and O 354. That leaves out the forces between an atom and its own copies, the nearest 4.0 Å away, so an atom that moved alone could be far faster. The root mean square of all the frequencies at Γ, with the three acoustic ones as zero, is 286 cm⁻¹."]}, "run_times": {"this_calculation": ["Our DFT code, HSEsol DFPT Γ-point phonons with their ground state (5 atoms, 128 k-points): 45 s on 16 vCPUs (AMD EPYC)."]}}